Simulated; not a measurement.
{"formula": "Rb2PtH4", "space_group": "P4_2/mnm", "property": "refractive index and optical absorption", "method": {"name": "r²SCAN by independent particles, moved to HSE06's gap, without excitons, local fields, phonons or spin–orbit coupling", "program": "dft", "known_error": "In our tests on 54 crystals with direct gaps over 1.2 eV, it missed the refractive index measured below the gap by 3% on average, while Abbe numbers were about a quarter too high, and absorption near the edge was often only half the measured."}, "notes": ["If p, d or f levels of Pt form a band edge, spin–orbit coupling mixes them, which can brighten a weak or forbidden transition, though not one that parity forbids, and can shrink the spread between polarisations.", "The onsets share the error of HSE06's gap. In our tests on nine compounds of Pd, Pt or Ir without moments, none an oxide, fluoride or chloride, HSE06 missed the measured gap by 0.3 eV on average, either way.", "Coordinates of k are in the reciprocal axes of the conventional cell.", "The remaining notes are on the crystal's structure and ground state.", "The gap in r²SCAN is typically 20 to 30% too narrow, by our tests.", "With spin–orbit coupling a gap in r²SCAN is usually too narrow, so it needn't be nearer the real one than the gap without."], "caution": "Some of these results are doubtful; see the notes after them.", "values": {"refractive_index_at_long_wavelengths": 1.73, "electronic_permittivity": 3.0, "refractive_index_at_589_nm": 1.78, "birefringence_at_long_wavelengths": 0.011, "birefringence_at_589_nm": 0.003, "abbe_number": 20, "onset_of_direct_absorption_at_1_per_μm_eV": 4.47, "onset_above_band_gap_eV": 0.02, "onset_of_direct_absorption_at_10_per_μm_eV": 4.56, "direct_absorption_at_589_nm_per_μm": 0, "efficiency_of_an_ideal_solar_cell_0.5_μm_thick_by_direct_absorption_percent": 0.0}, "structure": {"cell": {"a": 5.866, "c": 8.422}, "sites": [["Rb", "4d", 0, 0.5, 0.25], ["Pt", "2a", 0, 0, 0], ["H", "4e", 0, 0, 0.1957], ["H", "4f", 0.1988, 0.1988, 0]], "relaxed_in": "r²SCAN", "starting_structure": "a calculated one from the Materials Project"}, "ground_state": {"method": "r²SCAN", "program": "dft", "energy_above_hull_meV_per_atom": 0, "magnetic_order": "none"}, "notes_on_the_results": {"notes": ["Every transition is moved up by 0.81 eV, which makes the least direct gap 4.45 eV, as in HSE06. That is also its band gap.", "The transition across r²SCAN's least direct gap, at a point near k = (0.32, 0.32, 0), is weak: its Kane energy 2|p|²/m is 0.21 eV, as a mean over polarisations (0.31 across c and 0.00 along c). The first transition at that point whose mean Kane energy is 1 eV or more lies 0.47 eV higher.", "Some polarisation reaches 1 per μm at 4.46 eV, and at 4.76 eV all of them do, a spread of 0.30 eV. By axis, it is first reached at 4.46 eV across c and 4.76 eV along c.", "Up to 11 eV, the mean ε₂, smoothed, has 5 peaks, of which the lowest in energy and the most prominent are 3.2 at 5.0 eV, 3.6 at 5.6 eV, 2.6 at 6.5 eV and 2.2 at 8.1 eV.", "Spin–orbit coupling, which is left out, narrows the least direct gap by 0.30 eV, and may move the onsets by as much."]}, "run_times": {"this_property": ["HSE06 single point with band energies (14 atoms, 32 k-points, bands at 1 k-point): 13 s on 16 vCPUs (AMD EPYC).", "r²SCAN single point with independent-particle optics, 2 runs (14 atoms, 64 k-points): 10 s (1 k-point for the optics, 40 empty bands) and 59 s (66 empty bands) on 4 vCPUs (AMD EPYC).", "Together these used 8.1 vCPU-minutes."]}}